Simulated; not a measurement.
{"formula": "Ti6InSb2", "space_group": "P-62m", "property": "Bader charges", "method": {"name": "r²SCAN, with Bader's analysis of the density", "program": "our DFT code", "known_error": "In our tests on over 100 crystals, our DFT code's and VASP's mean charges of an element differed by 0.01 e in the median, and by about 0.3 e at most, in perchlorates, where our DFT code's match a calculation with all the electrons."}, "notes": ["A Bader charge is not an oxidation state: in a salt it's usually smaller, and in an alloy it also counts how the atoms share the space.", "Our own script averages the atoms' charges, and gives any maximum of the density on a bond between two like atoms of a non-metal or metalloid to those atoms.", "Electrons between the atoms, as in an electride, count as an atom's unless the density has a maximum there.", "The values leave out spin–orbit coupling."], "structure": {"cell": {"a": 7.267, "c": 3.73}, "sites": [["Ti", "3f", 0.408, 0, 0], ["Ti", "3g", 0.7407, 0, 0.5], ["In", "1a", 0, 0, 0], ["Sb", "2d", "1/3", "2/3", 0.5]], "relaxed_in": "r²SCAN", "starting_structure": "a calculated one from the Open Quantum Materials Database"}, "values": {"mean_charges_e": {"Ti": 0.97, "In": -1.98, "Sb": -1.92}, "mean_basin_volumes_Å3": {"Ti": 13.6, "In": 27.8, "Sb": 30.6}}, "ground_state": {"method": "r²SCAN", "program": "our DFT code", "energy_above_hull_meV_per_atom": 95, "magnetic_order": "none"}, "run_times": {"this_property": ["Our DFT code, r²SCAN single point with Bader charges (9 atoms, 637 k-points): 49 s on 4 vCPUs (Intel Xeon)."]}}